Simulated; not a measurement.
{"series": "Permittivity and gap: perovskite SrMO₃, as a (001) film at −1% biaxial strain", "what_changes": "M", "about": "These values are gathered from the members' own records, and the series may have further members that aren't given here. A pair of members is compared in the methods that have both. The methods disagree on it if two put it in opposite orders, each by more than any stated margin, and it's otherwise too close to tell if one is within that margin. Signs are counted likewise. A percentage is null where the mean size is within the margin. Agreement between methods doesn't show that they're right.", "quantities": [{"quantity": "1000 over the static permittivity normal to the film", "methods_and_checks": [{"for": ["Hf", "Sn", "Zr"], "about": "DFT in VASP at 0 K, in small ordered cells, from structures that the learned potential PET-MAD proposed. Each functional has its own relaxations. A ferroelectric cell's permittivity is that of one frozen domain. So a dopant or strain that makes it more polar can lower it here, and yet raise it at room temperature, by bringing the Curie point nearer. No such permittivity has a check against measurements. Of the checks against measurements that bear on such cells, r²SCAN+rVV10 passed 2 and missed 1, as the members' records say."}, {"for": ["Ti"], "about": "DFT in VASP at 0 K, in small ordered cells, from structures that the learned potential PET-MAD proposed. Each functional has its own relaxations. A ferroelectric cell's permittivity is that of one frozen domain. So a dopant or strain that makes it more polar can lower it here, and yet raise it at room temperature, by bringing the Curie point nearer. No such permittivity has a check against measurements. Of the checks against measurements that bear on such cells, r²SCAN+rVV10 passed 2 and missed 3, as the members' records say. Undoped SrTiO₃ is slightly ferroelectric here in r²SCAN+rVV10 and PBEsol, but not in the LDA, so a change that undoes this can raise its permittivity. The real crystal isn't polar even when cold, because of its ions' quantum motion, which is left out here."}], "members": [{"member": "Hf", "r²SCAN+rVV10": 34.6, "PBEsol": 31.9, "LDA": 34.3}, {"member": "Sn", "r²SCAN+rVV10": 61.0, "PBEsol": 57.7, "LDA": 61.9}, {"member": "Ti", "note": "By formal charges, its ions' shifts give a polarisation in µC/cm² of 10.7 in r²SCAN+rVV10, 11.6 in PBEsol and 3.9 in the LDA. Its own record lists a doubt.", "r²SCAN+rVV10": 9.1, "PBEsol": 10.2, "LDA": 1.4}, {"member": "Zr", "r²SCAN+rVV10": 27.3, "PBEsol": 25.3, "LDA": 28.9}], "agreement": {"margin": 0.6, "all methods": {"on_each_member's_sign": {"agree": 4, "disagree": 0}, "on_each_pair's_order": {"agree": 6, "disagree": 0}}, "PBEsol against r²SCAN+rVV10": {"on_each_member's_sign": {"agree": 4, "disagree": 0}, "on_each_pair's_order": {"agree": 6, "disagree": 0}, "mean_difference": -1.73, "mean_absolute_difference_as_percent_of_the_mean_size": 6.9, "mean_absolute_difference_in_changes_between_members_as_percent_of_their_mean_size": 8.5}, "LDA against r²SCAN+rVV10": {"on_each_member's_sign": {"agree": 4, "disagree": 0}, "on_each_pair's_order": {"agree": 6, "disagree": 0}, "mean_difference": -1.38, "mean_absolute_difference_as_percent_of_the_mean_size": 8.0, "mean_absolute_difference_in_changes_between_members_as_percent_of_their_mean_size": 17.9}}}, {"quantity": "1000 over the mean static permittivity", "methods_and_checks": [{"for": ["Hf", "Sn", "Zr"], "about": "DFT in VASP at 0 K, in small ordered cells, from structures that the learned potential PET-MAD proposed. Each functional has its own relaxations. A ferroelectric cell's permittivity is that of one frozen domain. So a dopant or strain that makes it more polar can lower it here, and yet raise it at room temperature, by bringing the Curie point nearer. No such permittivity has a check against measurements. Of the checks against measurements that bear on such cells, r²SCAN+rVV10 passed 2 and missed 1, as the members' records say."}, {"for": ["Ti"], "about": "DFT in VASP at 0 K, in small ordered cells, from structures that the learned potential PET-MAD proposed. Each functional has its own relaxations. A ferroelectric cell's permittivity is that of one frozen domain. So a dopant or strain that makes it more polar can lower it here, and yet raise it at room temperature, by bringing the Curie point nearer. No such permittivity has a check against measurements. Of the checks against measurements that bear on such cells, r²SCAN+rVV10 passed 2 and missed 3, as the members' records say. Undoped SrTiO₃ is slightly ferroelectric here in r²SCAN+rVV10 and PBEsol, but not in the LDA, so a change that undoes this can raise its permittivity. The real crystal isn't polar even when cold, because of its ions' quantum motion, which is left out here."}], "members": [{"member": "Hf", "r²SCAN+rVV10": 38.2, "PBEsol": 35.3, "LDA": 37.7}, {"member": "Sn", "r²SCAN+rVV10": 64.5, "PBEsol": 60.5, "LDA": 64.5}, {"member": "Ti", "note": "By formal charges, its ions' shifts give a polarisation in µC/cm² of 10.7 in r²SCAN+rVV10, 11.6 in PBEsol and 3.9 in the LDA. Its own record lists a doubt.", "r²SCAN+rVV10": 5.2, "PBEsol": 3.4, "LDA": 2.7}, {"member": "Zr", "r²SCAN+rVV10": 30.8, "PBEsol": 28.5, "LDA": 32.0}], "agreement": {"margin": 0.6, "all methods": {"on_each_member's_sign": {"agree": 4, "disagree": 0}, "on_each_pair's_order": {"agree": 6, "disagree": 0}}, "PBEsol against r²SCAN+rVV10": {"on_each_member's_sign": {"agree": 4, "disagree": 0}, "on_each_pair's_order": {"agree": 6, "disagree": 0}, "mean_difference": -2.75, "mean_absolute_difference_as_percent_of_the_mean_size": 7.9, "mean_absolute_difference_in_changes_between_members_as_percent_of_their_mean_size": 3.9}, "LDA against r²SCAN+rVV10": {"on_each_member's_sign": {"agree": 4, "disagree": 0}, "on_each_pair's_order": {"agree": 6, "disagree": 0}, "mean_difference": -0.45, "mean_absolute_difference_as_percent_of_the_mean_size": 3.0, "mean_absolute_difference_in_changes_between_members_as_percent_of_their_mean_size": 6.3}}}, {"quantity": "the permittivity between fields of ±1 MV/cm normal to the film", "methods_and_checks": [{"for": ["Hf", "Sn", "Zr"], "about": "DFT in VASP at 0 K, in small ordered cells, from structures that the learned potential PET-MAD proposed. Each functional has its own relaxations. For such cells it has no check against measurements."}, {"for": ["Ti"], "about": "DFT in VASP at 0 K, in small ordered cells, from structures that the learned potential PET-MAD proposed. Each functional has its own relaxations. Of the checks against measurements that bear on such cells, r²SCAN+rVV10 passed none and missed 1, as the members' records say."}], "members": [{"member": "Hf", "r²SCAN+rVV10": 28.8, "PBEsol": 31.4, "LDA": 29.3}, {"member": "Sn", "r²SCAN+rVV10": 16.4, "PBEsol": 17.3, "LDA": 16.1}, {"member": "Ti", "note": "The field switches it in every functional. Its own record lists a doubt.", "r²SCAN+rVV10": 273.0, "PBEsol": 281.0, "LDA": 223.0}, {"member": "Zr", "r²SCAN+rVV10": 36.4, "PBEsol": 39.6, "LDA": 34.5}], "agreement": {"margin": 6.7, "all methods": {"on_each_member's_sign": {"agree": 4, "disagree": 0}, "on_each_pair's_order": {"agree": 5, "disagree": 0, "too_close_to_tell": 1}}, "PBEsol against r²SCAN+rVV10": {"on_each_member's_sign": {"agree": 4, "disagree": 0}, "on_each_pair's_order": {"agree": 6, "disagree": 0}, "mean_difference": 3.68, "mean_absolute_difference_as_percent_of_the_mean_size": 4.1, "mean_absolute_difference_in_changes_between_members_as_percent_of_their_mean_size": 2.8}, "LDA against r²SCAN+rVV10": {"on_each_member's_sign": {"agree": 4, "disagree": 0}, "on_each_pair's_order": {"agree": 5, "disagree": 0, "too_close_to_tell": 1}, "mean_difference": -12.9, "mean_absolute_difference_as_percent_of_the_mean_size": 14.9, "mean_absolute_difference_in_changes_between_members_as_percent_of_their_mean_size": 19.7}}}, {"quantity": "the gap, in eV", "methods_and_checks": ["DFT in VASP at 0 K, in small ordered cells, from structures that the learned potential PET-MAD proposed. Each functional has its own relaxations, but for the hybrids and any G₀W₀, which are on the r²SCAN+rVV10 structures. Of the checks against measurements that bear on such cells, HSE06 passed 1 and missed none, as the members' records say."], "members": [{"member": "Hf", "r²SCAN+rVV10": 4.8, "PBEsol": 4.19, "LDA": 4.15, "HSE06": 5.89, "dielectric-dependent hybrid": 6.41}, {"member": "Sn", "r²SCAN+rVV10": 2.78, "PBEsol": 2.1, "LDA": 2.36, "HSE06": 3.75, "dielectric-dependent hybrid": 4.29}, {"member": "Ti", "note": "Its own record lists a doubt.", "r²SCAN+rVV10": 2.47, "PBEsol": 2.09, "LDA": 2.06, "HSE06": 3.6, "dielectric-dependent hybrid": 3.53}, {"member": "Zr", "r²SCAN+rVV10": 4.32, "PBEsol": 3.78, "LDA": 3.82, "HSE06": 5.39, "dielectric-dependent hybrid": 5.81}], "agreement": {"margin": 0.02, "all methods": {"on_each_member's_sign": {"agree": 4, "disagree": 0}, "on_each_pair's_order": {"agree": 5, "disagree": 0, "too_close_to_tell": 1}}, "PBEsol against r²SCAN+rVV10": {"on_each_member's_sign": {"agree": 4, "disagree": 0}, "on_each_pair's_order": {"agree": 5, "disagree": 0, "too_close_to_tell": 1}, "mean_difference": -0.552, "mean_absolute_difference_as_percent_of_the_mean_size": 15.4, "mean_absolute_difference_in_changes_between_members_as_percent_of_their_mean_size": 11.4}, "LDA against r²SCAN+rVV10": {"on_each_member's_sign": {"agree": 4, "disagree": 0}, "on_each_pair's_order": {"agree": 6, "disagree": 0}, "mean_difference": -0.495, "mean_absolute_difference_as_percent_of_the_mean_size": 13.8, "mean_absolute_difference_in_changes_between_members_as_percent_of_their_mean_size": 9.4}, "HSE06 against r²SCAN+rVV10": {"on_each_member's_sign": {"agree": 4, "disagree": 0}, "on_each_pair's_order": {"agree": 6, "disagree": 0}, "mean_difference": 1.06, "mean_absolute_difference_as_percent_of_the_mean_size": 29.6, "mean_absolute_difference_in_changes_between_members_as_percent_of_their_mean_size": 5.9}, "dielectric-dependent hybrid against r²SCAN+rVV10": {"on_each_member's_sign": {"agree": 4, "disagree": 0}, "on_each_pair's_order": {"agree": 6, "disagree": 0}, "mean_difference": 1.42, "mean_absolute_difference_as_percent_of_the_mean_size": 39.5, "mean_absolute_difference_in_changes_between_members_as_percent_of_their_mean_size": 19.6}}}]}